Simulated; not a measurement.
{"formula": "ZnGa2O4", "space_group": "Fd-3m", "property": "relaxed structure and ground state", "method": {"name": "r²SCAN+rVV10", "program": "dft", "in_general": "The crystal is relaxed with density functional theory in a plane-wave PAW code, using r²SCAN+rVV10, with spin. That is r²SCAN, a meta-GGA functional, with the nonlocal rVV10 term for dispersion forces. DFT starts from a learned potential's guess (PET-MAD or PET-OMat) where that lies near the starting structure, and from the starting structure too where the guess goes far. A few collinear magnetic orders are tried wherever a moment survives, and the relaxation keeps the starting symmetry unless such an order lowers it. All this is at 0 K, for perfectly ordered crystals, without zero-point energy, spin–orbit coupling or a Hubbard U."}, "values": {"volume_Å3_per_atom": 10.24, "density_g_per_cm3": 6.23, "formation_energy_eV_per_atom": -2.07, "cohesive_energy_eV_per_atom": 4.8, "band_gap_eV": 3.24, "least_direct_gap_eV": 3.42, "magnetic_order": "none"}, "structure": {"origin_choice": 2, "cell": {"a": 8.307}, "sites": [["Zn", "8a", 0.125, 0.125, 0.125], ["Ga", "16d", 0.5, 0.5, 0.5], ["O", "32e", 0.2615, 0.2615, 0.2615]], "relaxed_in": "r²SCAN+rVV10", "starting_structure": "a calculated one from the Materials Project", "before_relaxation": {"space_group": "Fd-3m", "origin_choice": 2, "cell": {"a": 8.342}, "sites": [["Zn", "8a", 0.125, 0.125, 0.125], ["Ga", "16d", 0.5, 0.5, 0.5], ["O", "32e", 0.2615, 0.2615, 0.2615]]}}, "notes_on_the_results": {"notes": ["Relaxed ZnGa₂O₄: space group Fd-3m, 14 atoms in the primitive cell, 10.24 Å³ per atom, 6.23 g/cm³", "Neighbours: Zn has 4 O at 1.96 Å [ZnO₄ tetrahedron]. Ga has 6 O at 1.99 Å [GaO₆ octahedron, angles 84 to 96°]. O has 1 Zn at 1.96 Å and 3 Ga at 1.99 Å. The shortest Ga–Ga distance is 2.94 Å, Zn–Ga 3.44 Å and Zn–Zn 3.60 Å.", "Formation energy: −2.070 eV per atom, from hcp Zn (space group P6_3/mmc), α-Ga (space group Cmce) and O₂ molecules.", "Magnetism: no moments survive from a start with parallel spins.", "Band gap (r²SCAN+rVV10): 3.24 eV, indirect, from a point near k = (0.55, 0.55, 0) to Γ. The least direct gap is 3.42 eV, at Γ. Here k is in the reciprocal axes of the conventional cell."]}, "run_times": {"this_calculation": ["r²SCAN+rVV10 single point, 2 runs (14 atoms): 7 s (7×7×7 k-mesh) and 15 s (4×4×4 k-mesh, spin-polarised) on 4 vCPUs (Intel Xeon).", "r²SCAN+rVV10 relaxation (14 atoms, 4×4×4 k-mesh, 4 steps): 20 s on 4 vCPUs (Intel Xeon).", "r²SCAN+rVV10 single point with band energies, 2 runs (14 atoms, 4×4×4 k-mesh): 6 s (bands at 9 k-points) and 10 s (bands at 33 k-points) on 4 vCPUs (Intel Xeon).", "Together these used 3.9 vCPU-minutes."]}}